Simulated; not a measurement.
{"material": "amorphous In₆₀Sn₃₅Ga₅ oxide", "nominal_atomic_percent": {"Ga": 1.87, "In": 22.43, "O": 62.62, "Sn": 13.08}, "how_its_cells_were_made": "The learned potential PET-MAD-S 1.6 cooled 6 melts of about 99 atoms (starting temperature 3600 to 3900 K) at 79 to 85 K/ps, with its pressure corrected to DFT's, to 45% of their starting temperature, and then to 300 K in a few ps. VASP, in r²SCAN+rVV10 without spin, then relaxed each glass's atoms and volume at 0 K. Springs kept the hot anions from pairing. So fast a quench leaves more disorder than a real glass has, and the composition may really crystallise or unmix.", "cell": "Number 4 of 6. One cell's values scatter about the glass's.", "atoms_in_the_cell": {"Ga": 1, "In": 23, "O": 62, "Sn": 13}, "structure": {"method": "A learned potential's quench, last relaxed in r²SCAN+rVV10 by our DFT code.", "cubic_cell_side_angstrom": 10.835, "positions_angstrom": {"Ga": [[0.15, 10.09, 9.57]], "In": [[2.96, 10.31, 3.62], [2.9, 3.79, 9.55], [4.94, 6.12, 7.63], [2.07, 9.02, 6.54], [5.68, 2.03, 7.84], [10.69, 4.17, 10.43], [2.87, 1.97, 5.8], [10.82, 3.69, 4.3], [2.31, 7.35, 9.13], [7.77, 4.48, 8.23], [4.7, 9.17, 1.06], [2.09, 5.23, 6.27], [2.22, 6.99, 1.51], [7.92, 8.97, 10.47], [2.96, 0.46, 9.19], [10.51, 7.28, 4.36], [2.93, 3.77, 2.38], [4.48, 7.07, 3.86], [7.88, 4.95, 2.64], [5.62, 10.17, 5.59], [5.16, 3.96, 5.12], [9.89, 7.07, 7.99], [0.73, 1.71, 1.21]], "O": [[5.75, 7.34, 1.89], [4.08, 8.03, 7.91], [4.2, 4.64, 0.24], [7.1, 2.72, 9.45], [1.81, 3.44, 0.53], [6.24, 5.49, 4.1], [3.73, 9.04, 5.23], [9.74, 2.51, 0.48], [4.48, 0.91, 4.66], [2.99, 5.44, 8.29], [9.68, 5.13, 1.36], [7.27, 10.7, 9.33], [3.24, 5.77, 2.74], [0.38, 8.69, 0.05], [9.23, 7.27, 6.04], [6.64, 2.67, 3.98], [8.8, 8.2, 1.41], [3.63, 7.38, 10.81], [0.78, 10.81, 2.56], [6.74, 9.75, 1.27], [1.26, 0.49, 10.44], [3.27, 8.49, 2.58], [0.34, 7.56, 2.32], [0.95, 3.32, 8.89], [4.35, 2.22, 9.68], [4.35, 10.1, 10.09], [4.69, 0.13, 7.55], [4.14, 3.15, 6.99], [6.87, 1.7, 1.07], [6.89, 9.24, 7.14], [1.87, 1.12, 7.56], [1.03, 6.14, 10.61], [6.7, 3.57, 6.59], [4.73, 2.78, 2.02], [3.27, 3.57, 4.46], [1.12, 7.09, 7.3], [9.65, 1.78, 4.25], [9.66, 1.03, 8.86], [6.98, 6.22, 7.11], [9.67, 5.06, 8.75], [6.77, 4.78, 0.91], [10.1, 0.29, 6.46], [1.16, 2.74, 2.94], [8.8, 4.36, 4.44], [9.41, 10.57, 0.32], [9.23, 3.05, 6.97], [8.87, 7.18, 9.86], [0.81, 5.6, 4.64], [6.3, 8.15, 4.58], [9.33, 9.63, 3.5], [6.75, 10.57, 3.8], [0.68, 8.99, 4.97], [9.67, 9.22, 8.48], [5.92, 5.19, 9.24], [1.07, 3.28, 6.1], [8.44, 6.96, 3.51], [4.06, 5.94, 5.71], [1.74, 0.46, 4.96], [7.24, 0.97, 6.5], [6.15, 7.96, 9.92], [1.75, 9.42, 8.59], [4.2, 0.12, 2.07]], "Sn": [[8.47, 10.59, 7.58], [5.48, 6.25, 0.14], [0.09, 2.13, 7.55], [7.41, 8.81, 2.91], [5.66, 3.15, 0.24], [10.41, 9.48, 1.75], [8.33, 1.35, 10.5], [7.49, 6.61, 5.28], [5.44, 9.36, 8.61], [10.1, 6.87, 0.55], [8.09, 2.54, 5.38], [10.65, 0.03, 4.56], [5.7, 1.22, 2.88]]}}, "density": {"method": "The volume that VASP's r²SCAN+rVV10 gave after the learned potential's quench.", "known_error": "It was 4% from the measured density (root mean square) in 45 oxide glasses and dense films.", "g_per_cm3": 6.85}, "thermal_conductivity": {"method": "Calculated by the harmonic theory of Allen and Feldman, in r²SCAN+rVV10 without spin, by our plane-wave PAW DFT code. That relaxed the cell's atoms again at its volume, to 0.003 eV/Å, and found its force constants by perturbation theory, at 500 eV and Γ. They were interpolated to 4×4×4 wavevectors, with the long-ranged forces of the Born charges. A mode's diffusivity sums its couplings to the others by the heat flux, and we gave that sum's delta function a Gaussian's standard deviation of 1.1 meV, which is four spacings of the lower half of the modes. The modes have Bose–Einstein statistics, and the structure is frozen at every temperature. Anharmonicity, the long free paths of sound waves, any electrons' heat and a film's interfaces are left out.", "known_error": "It usually reads low, and it failed its check on films. For about 55 bulk oxide glasses at room temperature, it gave a median 0.8 of the measured value, and 0.65 to 1.1 for eight in ten. About a quarter of those were measured as diffusivities, which we multiplied by our own heat capacities. For 19 oxide and nitride films the median was 0.8 too, but that range was 0.5 to 1.6, and it predicted the changes between one laboratory's films no better than assuming none. In–Zn and In–Ga–Zn oxides read 0.45 to 0.75, and no oxide of Hf or Zr could be checked. Other temperatures are nearly unchecked, and the cold values can be much lower still, as Si₃N₄'s was at 100 K.", "at_300_k_w_per_m_k": 0.842, "along_x_y_and_z_at_300_k_w_per_m_k": [0.825, 0.841, 0.86], "by_temperature_w_per_m_k": {"100 K": 0.459, "150 K": 0.61, "200 K": 0.717, "250 K": 0.791, "300 K": 0.842, "400 K": 0.904, "500 K": 0.938, "600 K": 0.957}}, "dielectric_response": {"method": "Perturbation theory in r²SCAN+rVV10 by our DFT code, on a shifted 2×2×2 mesh, with the ions' part from the harmonic modes at Γ. One soft mode can dominate that part in a cell.", "known_error": "These weren't themselves checked against measurements. In 356 oxide cells both constants were a median 2% above those of a method in VASP, whose static constant erred by about 25% against measured oxides. That one was 1.6 to 1.8 times too high for five of nine films with much La or Zr, and only 0.4 to 0.6 of the four highest measured constants, those of Nb₂O₅, SrTa₂O₆, LaLuO₃ and a bismuth borate.", "electronic_dielectric_constant": 4.46, "static_dielectric_constant": 19.4, "mean_born_charges_e": {"Ga": 3.19, "In": 3.32, "O": -2.14, "Sn": 4.08}}, "run_times": ["r²SCAN+rVV10 relaxation, perturbation theory with a field and Allen–Feldman sums in our DFT code (99 atoms): 639 s on 16 vCPUs (AMD EPYC)."]}